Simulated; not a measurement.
{"fragment": "SiF2", "formula": "SiF2", "face": "δ-Ni₂Si(100)", "about": "Part of a network of reactions for the thermal atomic layer deposition of Ni2Si on itself. The slab was cut from the crystal at rev-vdW-DF2's lattice (a = 5.016, b = 3.715, c = 7.040 Å), and is 6.9 Å thick, with its lowest 44% of atoms held and Ni outermost. In rev-vdW-DF2 it had the lowest surface energy, by only 1 to 3%, of 57 endings of 9 low-index faces that aren't polar, each in its smallest cell, at chemical potentials midway between those of the film's equilibria with its two neighbouring solids. In rev-vdW-DF2's tests of this slab with Cl, CO and an adatom, a finer k-mesh than the energies' moved an energy of adsorption by up to 0.007 eV (0.5%), a wider cell (where the site was the same) by 0.009 eV (0.7%), and more held layers by 0.07 eV (5.0%), where the percentages are of those energies' mean size. The film is taken to be this form of the crystal, though it may grow in another, or be amorphous.", "method": "Plane-wave PAW DFT. rev-vdW-DF2 made the structures and vibrations, from starts that learned potentials proposed, and r²SCAN+rVV10, optB88-vdW and RPBE are single points on those structures. optB88-vdW is close kin to rev-vdW-DF2, so their agreement shows little, and RPBE has no dispersion, so it binds large fragments too weakly. A star marks what is adsorbed. Each fragment is alone in its cell on a clean face, where a film that grows is crowded and rough. Energies are electronic, with no zero-point energy unless they say so. The slab is Ni48Si24, with its lowest 32 atoms held, in a cell of 1.05 nm² by 22.5 Å, with a dipole correction. Its k-mesh is 2×2 shifted for structures and 3×3 for energies, which are extrapolated from a Gaussian smearing of 0.2 eV. Each energy had a search for lower electronic states. rev-vdW-DF2's also tested for a magnet, and the other methods have spin only where it found one. Free molecules and solids were relaxed in rev-vdW-DF2 too, in cells and meshes of their own, and each method has one cutoff for them and the slab. Atoms count as bonded within 1.22 times the sum of their covalent radii plus 0.1 Å, and hollows of different stacking aren't told apart. Wavenumbers are with the slab held still, so by the reduced mass the stretch of a bond to one of its atoms is too low, by up to about half where that atom is much the lighter.", "search": "The learned potential PET-MAD relaxed 112 starts, which were made by docking it at random sites. It then tried 64 changes to the lowest. Another learned potential relaxed 144 more starts. DFT relaxed 6 of the proposed structures.", "known_errors": ["Against 9 binding energies of H, O and small molecules on Ru, Rh and Ir, derived from measurements, the mean absolute error was 0.33 eV (29% of the mean size) in rev-vdW-DF2, 0.49 (43%) in r²SCAN+rVV10, 0.33 (29%) in optB88-vdW and 0.29 (25%) in RPBE. In rev-vdW-DF2, all of them were too strong. RPBE's error is mostly that of NH₃ and two alkanes, which it binds too weakly or not at all. In rev-vdW-DF2, 7 differences between them of over 0.2 eV (0.61 on average) were 25% off, and 100% had the right sign. So rev-vdW-DF2 missed our pass mark (0.2 eV and 25%, with differences under 50% off and 85% right in sign). Trends between faces are barely tested. No measured case had a halogen, a precursor or a large ligand, or was on Mo or a compound.", "A random 75 early fragments were searched again, about three times as hard and from another seed. In rev-vdW-DF2 that found a state over 0.1 eV lower (3% of a mean formation energy) in 6 of them, by at most 0.8 eV. The larger ones among them had had about 50 to 65 starts on PET-MAD, where later ones have 112."], "adsorption_energy_eV": {"reaction": "SiF2(g) → SiF2*", "rev-vdW-DF2": -2.24, "r²SCAN+rVV10": -2.73, "optB88-vdW": -2.18, "RPBE": -1.76, "range": "0.97 eV, 44% of their mean size (0.55 eV without RPBE)", "signs": "agree"}, "formation_energy_eV": {"reaction": "2 HF(g) + SiH4(g) → SiF2* + 3 H2(g)", "rev-vdW-DF2": -3.34, "r²SCAN+rVV10": -3.59, "optB88-vdW": -3.37, "RPBE": -2.65, "range": "0.94 eV, 29% of their mean size (0.25 eV without RPBE)", "signs": "agree"}, "desorption": {"about": "Whole, by detailed balance with an ideal gas, assuming that every collision sticks with no barrier, on 15 sites a nm². It may react sooner. The adsorbate's atoms vibrate harmonically on a rigid slab, with imaginary modes and those under 50 cm⁻¹ raised to that, which understates the entropy of what is loosely bound.", "°C": [200, 300, 400], "rev-vdW-DF2_zero_point_change_on_adsorbing_eV": 0.05, "free_energy_of_adsorption_at_10_Pa_eV": {"rev-vdW-DF2": [-0.97, -0.72, -0.47], "r²SCAN+rVV10": [-1.46, -1.21, -0.96], "optB88-vdW": [-0.9, -0.65, -0.41], "RPBE": [-0.49, -0.24, 0.01]}, "log10_rate_constant_per_s": {"rev-vdW-DF2": [-6.3, -2.4, 0.4], "r²SCAN+rVV10": [-11.5, -6.6, -3.3], "optB88-vdW": [-5.6, -1.8, 0.9], "RPBE": [-1.2, 1.9, 4.0], "range": [10.3, 8.5, 7.3], "range_without_RPBE": [5.9, 4.8, 4.2]}}, "in_rev-vdW-DF2": {"bonded": "Si to 2 Ni and 1 Si", "bonds_to_the_slab_Å": {"Si2–Ni(s)": [2.28, 2.28], "Si2–Si(s)": [2.79]}, "own_bonds_Å": {"F1–Si2": 1.61, "Si2–F3": 1.62}, "bader_charge_e": 0.21, "bader_charges_e": {"F1": -0.85, "Si2": 1.91, "F3": -0.86}, "work_function_eV": {"clean": 4.95, "with_it": 5.58}, "d_band_centre_of_the_bonded_atoms_when_clean_eV": -1.33, "largest_move_of_a_slab_atom_Å": 0.19, "wavenumbers_cm-1": "43 93 119 146 169 219 340 791 833", "poses_and_their_eV_above_it_on_the_structures_mesh": [["Si to 2 Ni", -0.03], ["Si to 2 Ni and 1 Si", 0.0]], "structure_Å": "F1 0.00 0.00 2.66; Si2 -0.71 -0.75 1.42; F3 -1.70 -1.79 2.18; Si(s) 0.46 0.49 -0.79; Ni(s) -1.75 0.70 0.01; Ni(s) 0.80 -1.71 0.01"}, "run_times": ["a search for a fragment's poses with the learned potential PET-MAD (75 atoms): 340 s on 16 vCPUs (AMD EPYC).", "relaxations with a learned potential, and not DFT (75 atoms): 15 s on one shared H100.", "rev-vdW-DF2 relaxation of a slab, 7 runs (72 to 75 atoms): 23 to 201 s each on 16 vCPUs (AMD EPYC, Intel Xeon).", "rev-vdW-DF2 single point on a slab, with a search for lower electronic states, 4 runs (72 to 75 atoms): 21 to 247 s each on 16 vCPUs (AMD EPYC).", "r²SCAN+rVV10 single point on a slab, with a search for lower electronic states, 2 runs (72 to 75 atoms): 89 to 221 s each on 16 vCPUs (AMD EPYC, Intel Xeon).", "optB88-vdW single point on a slab, with a search for lower electronic states, 2 runs (72 to 75 atoms): 32 to 62 s each on 16 vCPUs (AMD EPYC).", "RPBE single point on a slab, with a search for lower electronic states, 2 runs (72 to 75 atoms): 26 to 29 s each on 16 vCPUs (AMD EPYC).", "rev-vdW-DF2 force constants of an adsorbate by finite differences in the DFT code (75 atoms): 233 s on 16 vCPUs (AMD EPYC)."]}